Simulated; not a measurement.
{"formula": "Ba3BiN2", "space_group": "Cmcm", "property": "relaxed structure and formation energy", "method": {"name": "r²SCAN+rVV10", "program": "our DFT code"}, "notes": ["A learned potential took the relaxation's first steps, and DFT finished it. No distortion of lower symmetry was looked for, except any that an order of spins or orbitals brings, so the crystal may be unstable against one.", "The values with spin–orbit coupling rest on a further run, with no atom moved and the spins started along c. All the others leave it out. In our tests on six compounds, our DFT code and VASP differed by 0.01 eV per atom on average in the coupling's effect on the formation energy.", "The hull is built from a list of measured and predicted phases of these elements, in the same method. Most of those were relaxed by a learned potential and then loosely by DFT, which in a few left the potential's cell as it was.", "Without spin–orbit coupling, which lowers free atoms of Tl, Pb, Bi and Po, the cohesive energy is too high.", "A label such as Ba1 counts that element's sites, in the structure's order.", "The formation energy is relative to bcc Ba, rhombohedral Bi and N₂ molecules.", "Our list of phases has no other structure of this formula, so none was compared.", "Its gap is called direct or indirect in the zone of the magnetic cell, which is twice as large as the crystal's primitive cell and folds its bands.", "Without spin–orbit coupling, the gap in r²SCAN+rVV10 of a compound of Pb, Bi or Po can be far wider than the real one, as it is in PbTe and Bi₂Te₃.", "r²SCAN+rVV10 can choose the wrong magnetic order, or give one to a crystal that really has none."], "structure": {"cell": {"a": 8.555, "b": 13.076, "c": 6.542}, "sites": [["Ba", "4c", 0, 0.1535, 0.25], ["Ba", "8g", 0.2294, 0.412, 0.25], ["Bi", "4c", 0, 0.6706, 0.25], ["N", "8e", 0.0771, 0, 0]], "relaxed_in": "r²SCAN+rVV10", "before_relaxation": {"source": "a calculated one from the Alexandria database", "space_group": "Cmcm", "cell": {"a": 8.767, "b": 13.387, "c": 6.639}, "sites": [["Ba", "4c", 0, 0.1536, 0.25], ["Ba", "8g", 0.2306, 0.4131, 0.25], ["Bi", "4c", 0, 0.6698, 0.25], ["N", "8e", 0.0749, 0, 0]]}}, "values": {"formation_energy_eV_per_atom": -0.9, "energy_above_hull_meV_per_atom": 87, "cohesive_energy_eV_per_atom": 4.04, "band_gap_eV": 0.55, "gap_is_direct": false, "least_direct_gap_eV": 0.62, "density_g_per_cm3": 5.89, "volume_Å3_per_atom": 30.49, "magnetic_order": "antiferromagnetic", "kind_of_order_is_decided_in_this_method": true, "net_moment_μB_per_formula_unit": 0.0, "formation_energy_with_spin_orbit_eV_per_atom": -0.89, "band_gap_with_spin_orbit_eV": 0.54, "dimensions_of_bonding": 3, "is_polar": false, "nearest_neighbours_Å": {"N–N": 1.32, "Ba–N": 2.6, "Ba–Bi": 3.91}, "neighbours": {"Ba1": "4 N at 2.67 Å, 8 Ba (2 at 3.91, 2 at 3.92 and 4 at 4.10 Å) and 4 Bi (2 at 4.00 and 2 at 4.28 Å)", "Ba2": "2 N at 2.60 Å (78° apart), 7 Ba at 3.91 to 4.10 Å and 4 Bi (2 at 3.91 and 2 at 3.96 Å)", "Bi": "12 Ba at 3.91 to 4.28 Å", "N": "1 N at 1.32 Å and 4 Ba (2 at 2.60 and 2 at 2.67 Å)"}, "lowest_mixture_of_other_formulas": [{"formula": "Ba3BiN", "space_group": "P6_3/mmc", "share_of_atoms": 0.5, "formation_energy_eV_per_atom": -1.087, "structure_is_from": "the Materials Project"}, {"formula": "BaN2", "space_group": "C2/c", "share_of_atoms": 0.35, "formation_energy_eV_per_atom": -0.758, "structure_is_from": "the Materials Project"}, {"formula": "Ba5Bi4", "space_group": "Cmce", "share_of_atoms": 0.15, "formation_energy_eV_per_atom": -1.187, "structure_is_by_analogy": true}], "energy_above_that_mixture_meV_per_atom": 87}, "notes_on_the_results": {"notes": ["Through its 4 N, Ba1 shares edges with 4 Ba, and corners with 4 Ba (Ba–N–Ba 102°). Through its 2 N, Ba2 shares an edge with 1 Ba, and corners with 4 Ba (Ba–N–Ba 101 to 102°). That count leaves out Bi.", "Spin–orbit coupling changes the gap by at most a third, and on average narrows the direct gaps by under a third of the least one, so the bands are taken not to be inverted by it."], "on_the_method": {"known_error": "On compounds with a large volume per atom in our tests, it missed measured formation enthalpies by 0.06 eV per atom and volumes by 1.7% on average. Its competing phases and elements may have used any of our builds. Put on one zero, their energies agreed within 0.13 meV per atom in nine of ten, but about one magnetic run in fifty ended in another state."}}, "run_times": {"relaxation_and_ground_state": ["The learned potential PET-MAD, first guess at the structure, which DFT may not use (12 atoms): 11 s on 4 vCPUs (AMD EPYC).", "Our DFT code, r²SCAN+rVV10 single point, 8 runs (12 atoms): from 10 s (36 k-points, light settings) to 18 s (48 k-points, spin-polarised, light settings) on 4 vCPUs (Intel Xeon), summing to 2.1 min.", "Our DFT code, r²SCAN+rVV10 single point, 10 runs (spin-polarised): from 9 s (24 atoms, 16 k-points, light settings) to 43 s (24 atoms, 96 k-points) on 16 vCPUs (AMD EPYC), summing to 2.3 min.", "Our DFT code, r²SCAN+rVV10 relaxation (12 atoms, 96 k-points, spin-polarised, 6 steps): 14 s on 16 vCPUs (AMD EPYC).", "Our DFT code, r²SCAN+rVV10 single point with band energies, 4 runs (24 atoms, spin-polarised): from 15 s (18 k-points, bands at 12 k-points) to 66 s (96 k-points, bands at 71 k-points) on 16 vCPUs (AMD EPYC), summing to 2.6 min.", "Our DFT code, r²SCAN+rVV10+SOC single point with band energies, 2 runs (24 atoms, 18 k-points): 48 s (bands at 12 k-points) and 48 s (with a search for the band edges over many further k-points) on 16 vCPUs (AMD EPYC).", "Together these used 2.0 vCPU-hours."]}}